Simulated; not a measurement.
{"formula": "K3Na(SO4)2", "space_group": "P-3m1", "property": "large polarons", "method": {"name": "r²SCAN, by Fröhlich's model and Feynman's solution of it, from the band masses, the Born charges and the vibrations at Γ", "program": "dft", "known_error": "In our tests on six simple semiconductors and halides, the electrons' coupling lay within 20% of the value that follows from measurements in five (listed by Devreese, arXiv:cond-mat/0004497) and was half of it in CuCl (whose measured phonon we took from memory), and holes, edges of d or f bands and compounds of Pb, Bi or Po weren't tested."}, "notes": ["Masses are in electron masses, at the polar phonons' energy from each band edge, and α is the Fröhlich coupling. The model leaves out short-range forces, which can trap a carrier whatever its α.", "Here k is in the reciprocal vectors of the cell that is given.", "The remaining notes are on the crystal's structure and ground state.", "The gap in r²SCAN is typically 20 to 30% too narrow, by our tests."], "structure": {"cell": {"a": 5.661, "c": 7.289}, "sites": [["K", "1a", 0, 0, 0], ["K", "2d", "1/3", "2/3", 0.3257], ["Na", "1b", 0, 0, 0.5], ["S", "2d", "1/3", "2/3", 0.7682], ["O", "2d", "1/3", "2/3", 0.9689], ["O", "6i", 0.191, 0.809, 0.6961]], "relaxed_in": "r²SCAN", "starting_structure": "a measured one from the Crystallography Open Database"}, "values": {"electron_frohlich_coupling": 4.79, "electron_polaron_binding_meV": 173, "electron_polaron_mass_m_e": 1.8, "hole_frohlich_coupling": null, "hole_polaron_binding_meV": null, "hole_polaron_mass_m_e": null, "mean_longitudinal_polar_phonon_meV": 34}, "ground_state": {"method": "r²SCAN", "program": "dft", "energy_above_hull_meV_per_atom": 0, "magnetic_order": "none"}, "notes_on_the_results": {"notes": ["ε∞ is 2.27 and ε₀ is 7.38, and 1/ε∞ − 1/ε₀, as a mean over directions, is 0.301. The longitudinal polar modes that screen most lie between 8 and 147 meV. One mean stands for them only roughly.", "Electrons, at Γ: the conductivity mass is 0.51, and α uses ⟨√m⟩² = 0.51. Summed over the polar modes, α is 4.79, and with a mean phonon of 34 meV the length √(ħ/2mω) is 14.9 Å. The polaron is bound by 173 meV, and its mass is 1.8.", "Holes, at A: the conductivity mass is 5.6, and α uses ⟨√m⟩² = 7.5, over 2 bands. Summed over the polar modes, α is 18.28, and with a mean phonon of 34 meV the length √(ħ/2mω) is 3.9 Å. The polaron is bound by 1290 meV, and its mass is 15000. The bands' mixing, which is left out, would make the polaron heavier. By direction and band, the masses run from about 3.1 to 37 or more, so one mass stands for them only roughly. The polaron's binding and mass are unsure, since so strongly coupled a carrier may well trap itself and hop, which a large polaron's model doesn't describe. None of these numbers for the holes counts as a value, since in r²SCAN another valley at a point near k = (0.31, 0, 0.15), or a flat stretch of the band, lies within 0.05 eV of their edge, and the model leaves that out."]}, "run_times": {"this_property": ["r²SCAN DFPT Γ-point phonons, permittivity and Born charges with their ground state (14 atoms, 4×4×4 k-mesh, further k-points of its own for the field's response): 17 s on 16 vCPUs (AMD EPYC).", "r²SCAN single point with band energies, 4 runs (14 atoms, 4×4×4 k-mesh): from 9 s (bands at 12 k-points) to 17 s (bands at 56 k-points) on 4 vCPUs (AMD EPYC), summing to 53 s.", "Together these used 8.1 vCPU-minutes."]}}